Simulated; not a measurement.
{"formula": "V8W3Al", "space_group": "R3m", "property": "orbital make-up of the electronic states", "method": {"name": "r²SCAN, with Löwdin's projections of the states", "program": "our DFT code", "known_error": "In our tests on 61 crystals, our DFT code and VASP agreed within 0.05 eV on a centre and 1 point on a share nine times in ten, but another choice of orbitals often changes a share by 10 to 60% of itself, and typically moves a centre by 0.1 eV, or by 0.3 for an early metal's d and 0.7 for a metal's p."}, "notes": ["Our DFT code projects the states on free atoms' orbitals, made orthogonal by Löwdin's method, and our own script averages over energy, so counts and shares are approximate.", "A shell's centre is the mean energy of the middle 80% of its filled states, over all its element's atoms, and its marks are the means around their 10% and 90% points. Its count includes its share of the bonds, so a formally empty shell has one too.", "Energies are from the Fermi level, and states are counted down to −17 eV. A shell may have gaps between its marks, so its centre is a mean and needn't be a level. Weight in a distant band can pull a mark far out, and the centre too.", "Densities of states are of both spins, and are converged to about 5%, except beside narrow peaks and in dips. Those at the Fermi level are averaged over about 0.1 eV, so beside a steep edge they take in its tail.", "The rest of the states lies in shells that aren't named, such as most elements' outer s, or in no orbital, as between the atoms. Most metals' empty p shells aren't projected on, so their neighbours' counts and shares take in part of that weight.", "These states are calculated without spin–orbit coupling, which would split W 5d."], "values": {"filled_shells": {"V 3d": {"electrons_per_atom": 4.0, "centre_eV": -1.59, "lower_mark_eV": -3.5, "upper_mark_eV": -0.4}, "W 5d": {"electrons_per_atom": 5.0, "centre_eV": -2.07, "lower_mark_eV": -3.9, "upper_mark_eV": -0.6}, "Al 3p": {"electrons_per_atom": 2.6, "centre_eV": -2.88, "lower_mark_eV": -5.0, "upper_mark_eV": -1.1}}, "states_at_the_fermi_level_per_eV_per_atom": 0.93, "mean_states_per_eV_per_atom_in_ranges_from_the_fermi_level": {"−1.5 to 0 eV": 1.34, "−0.3 to 0 eV": 0.93, "0 to 0.3 eV": 0.45, "0 to 1.5 eV": 0.74}, "shares_at_the_fermi_level_percent": {"V 3d": 69, "W 5d": 17, "Al 3p": 1, "the rest": 13}, "states_at_the_fermi_level_per_eV_per_atom_of_its_element": {"V 3d": 0.97, "W 5d": 0.62, "Al 3p": 0.099}}, "structure": {"cell": {"a": 4.897, "c": 24.251}, "sites": [["V", "3a", 0, 0, 0], ["V", "3a", 0, 0, 0.4979], ["V", "9b", 0.1664, 0.8336, 0.0821], ["V", "9b", 0.1667, 0.8333, 0.5813], ["W", "3a", 0, 0, 0.1857], ["W", "3a", 0, 0, 0.687], ["W", "3a", 0, 0, 0.8114], ["Al", "3a", 0, 0, 0.3113]], "relaxed_in": "r²SCAN", "starting_structure": "a calculated one from the Alexandria database"}, "ground_state": {"method": "r²SCAN", "program": "our DFT code", "energy_above_hull_meV_per_atom": 99, "magnetic_order": "none"}, "notes_on_the_results": {"notes": ["Within 1.5 eV of the Fermi level the density of states, per eV and atom and averaged over about 0.1 eV, is highest (1.73) at −0.95 eV. It stays above half of that from −2.63 to +0.03 eV, which reaches beyond those 1.5 eV. Within 1.5 eV of the Fermi level it is lowest (0.25) at +0.25 eV."]}, "run_times": {"this_property": ["Our DFT code, r²SCAN single point with density of states (12 atoms, 9×9×9 k-mesh, 16×16×16 k-mesh for the density of states): 58 s on 16 vCPUs (AMD EPYC)."]}}